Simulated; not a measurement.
{"formula": "Na2FeAtO6", "space_group": "P2_1/c", "property": "band gap", "method": {"name": "HSE06, without phonons or spin–orbit coupling, but for the values that name the coupling", "program": "dft", "known_error": "In our tests on 44 magnetic insulators of 3d metals, HSE06 missed the measured gap, mostly an edge of absorption, by 0.7 eV on average, and was usually too wide."}, "notes": ["Whether the gap is direct is judged in the zone of the magnetic cell, which is twice as large as the crystal's primitive cell and folds its bands.", "That is with the moments along c, and is only an estimate, since a magnet's band edges may be other states in the two methods.", "The remaining notes are on the crystal's structure and ground state.", "Nearly all the compounds of At from which the hull is built are copies of like elements' compounds, so a missing competing phase is likelier than usual.", "Spin–orbit coupling, left out unless a result names it, is strong in At. In our r²SCAN tests it raised four astatides' formation energies by 0.2 eV per At atom, lowered KAtF₄'s by as much, and narrowed the astatides' gaps by up to 0.9 eV.", "r²SCAN+U can choose the wrong magnetic order, or give one to a crystal that really has none."], "caution": "The crystal's structure or ground state is in some doubt; see the notes after the results.", "structure": {"cell": {"a": 5.448, "b": 5.519, "c": 9.468, "beta": 124.92}, "sites": [["Na", "4e", 0.239, 0.0415, 0.7485], ["Fe", "2a", 0, 0, 0], ["At", "2d", 0.5, 0, 0.5], ["O", "4e", 0.1586, 0.2072, 0.4551], ["O", "4e", 0.2504, 0.7052, 0.4538], ["O", "4e", 0.3387, 0.0248, 0.2498]], "relaxed_in": "r²SCAN+U (U = 2.5 eV on Fe)", "starting_structure": "a guess, made by putting other elements into another crystal's structure, with its cell estimated from like compounds, by learned potentials and a fit to DFT's volumes"}, "values": {"band_gap_eV": 1.34, "gap_type": "direct", "least_direct_gap_eV": 1.34, "band_gap_with_spin_orbit_eV": 1.36, "sizes_of_the_largest_moments_within_atomic_spheres_μB": {"Fe": 3.98}}, "ground_state": {"method": "r²SCAN+U", "program": "dft", "energy_above_hull_meV_per_atom": 66, "band_gap_eV": 0.65, "band_gap_with_spin_orbit_eV": 0.67, "magnetic_order": "antiferromagnetic"}, "notes_on_the_results": {"notes": ["The gap with spin–orbit coupling is HSE06's, plus the 0.02 eV that the coupling adds to the gap in r²SCAN+U on this structure.", "The coupling changes the ground state's gap by at most a third, and on average narrows its direct gaps by under a third of the least one, so the bands are taken not to be inverted by it.", "The remaining notes are on the crystal's structure and ground state.", "The ground state's band edges weren't searched for again with spin–orbit coupling, so its gap with that may be too wide."]}, "run_times": {"this_property": ["HSE06 single point with band energies (40 atoms, 16 k-points, bands at 1 k-point, spin-polarised): 83 s on 32 vCPUs (Intel Xeon)."]}}